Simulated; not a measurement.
{"formula": "CaCu6Sn2", "space_group": "P4/mmm", "property": "optical response and colour of a metal", "method": {"name": "r²SCAN", "program": "dft", "known_error": "In our tests on 21 metals, its reflectance near 633 nm missed the measured one by 4 percentage points in the median, but by 19 to 28 in copper, TiN and AuAl₂, and in an earlier test by 38 in VN."}, "notes": ["The spectrum is that of independent particles, without local fields or spin–orbit coupling. The free electrons' damping isn't calculated, but taken as 0.1 eV. The transitions between bands are smeared by 0.1 eV, and their lifetimes, which would smooth peaks and dips, are left out.", "A reflectance is a flat surface's at normal incidence, and the colour is that of its mirror reflection in daylight. They and ε are means over polarisations. The film is free-standing and has that mean ε, and the sunlight is AM1.5G. The sphere is far smaller than the wavelength, and a value for a range is a mean over photon energy.", "r²SCAN puts the filled d bands of Cu too high, so any transitions from them begin too low, in a true metal by some tenths of an eV.", "The lowest plasmon is taken as the first energy at which ε₁ rises through zero with an ε₂ under 2, or under 5 if that zero is sharp. The strongest peak of energy loss can lie far higher. Over 8 eV ε₁ often grazes zero, so the plasmon can be many eV wide, and another zero could have counted. Its energy hasn't been tested against measurement."], "values": {"unscreened_plasma_energy_of_free_electrons_eV": 5.61, "least_unscreened_plasma_energy_over_polarisations_eV": 5.25, "polarisation_of_plasmon_and_onset": "none, as they are those of the mean ε", "lowest_plasmon_eV": 13.07, "interband_onset_eV": null, "reflectance_percent": {"450 nm": 54, "550 nm": 60, "633 nm": 62, "650 nm": 63}, "permittivity_at_633_nm": {"ε1": -8.4, "ε2": 15}, "interband_ε2": {"0.5 eV": 50, "0.75 eV": 48, "1 eV": 31, "1.25 eV": 23, "1.5 eV": 17, "2 eV": 15, "3 eV": 7.5, "5 eV": 6.1}, "plasmonic_quality_−ε1/ε2_at_633_nm": 0.55, "colour_CIELAB": {"L*": 82, "a*": -2, "b*": 5, "C*": 6}, "sunlight_absorbed_by_an_opaque_piece_percent": 34, "daylight_through_a_10_nm_film_percent": 29, "width_of_hyperbolic_range_eV": 0.0, "absorption_of_a_small_sphere_in_water_um2_per_um3": {"400 to 700 nm": 22, "700 to 1350 nm": 5.9}, "mean_interband_ε2_from_800_to_2500_nm": 33}, "structure": {"cell": {"a": 4.262, "c": 8.383}, "sites": [["Ca", "1a", 0, 0, 0], ["Cu", "1b", 0, 0, 0.5], ["Cu", "1d", 0.5, 0.5, 0.5], ["Cu", "4i", 0, 0.5, 0.3452], ["Sn", "2h", 0.5, 0.5, 0.1705]], "relaxed_in": "r²SCAN", "starting_structure": "a guess, made by putting other elements into a known structure and scaling its cell"}, "ground_state": {"method": "r²SCAN", "program": "dft", "energy_above_hull_meV_per_atom": 91, "magnetic_order": "none"}, "notes_on_the_results": {"notes": ["The free electrons' plasma energy is 5.61 eV (5.8 across c and 5.2 along c). With the transitions between bands, the lowest plasmon lies at 13.07 eV, where the mean ε₁ rises through zero and ε₂, with the free electrons' part, is 0.79.", "The mean ε₂ of the transitions between bands is already over 1 at 0.3 eV, the lowest energy that is looked at, so no onset is given. A clear window, in which it stays under 1 just above the plasmon, is looked for only where the plasmon lies under 5 eV.", "At 633 nm, by axis, ε is −4.7 + 15i across c and −16 + 16i along c. Depending on the polarisation, it reflects 56% across c and 73% along c, a contrast of 17 points.", "The absorption of a small sphere of it in water has no strong, clear peak between 0.5 and 5 eV, but rises to 84 μm² per μm³ by 5 eV. The sphere's plasmon needs ε₁ near −3.5 and a small ε₂.", "From 3.42 eV to 3.51 eV, ε₁ is negative for one polarisation and positive for another. But to count as hyperbolic it has to be larger in size than ε₂ in both, and no such range is 0.05 eV wide. Within that stretch it comes nearest at 3.48 eV, where ε is 0.03 + 9.2i across c and −3.7 + 7.4i along c."]}, "run_times": {"this_property": ["r²SCAN single point with independent-particle optics (9 atoms, 384 k-points, 192-point k-mesh for the optics, 130 bands, k·p interpolation between the k-points): 72 s on 4 vCPUs (AMD EPYC)."]}}